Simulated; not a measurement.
{"formula": "Ba5Ru2O9Br2", "space_group": "P6_3/mmc", "property": "lattice thermal conductivity", "of": {"temperature_K": 600}, "method": {"name": "the phonons' Boltzmann equation with three-phonon, four-phonon and isotope scattering but none by spins, and wave-like tunnelling between branches, on forces from r²SCAN", "program": "The DFT code, phono3py 4.13 and FourPhonon 1.3, with our own scripts for the force constants", "known_error": "In our test of r²SCAN near 300 K on 7 crystals with such strongly damped phonons, it was typically a factor of 1.4 from the measured value, and mostly too low. None of those was a metal or a magnet, or held hydrogen."}, "notes": ["The crystal is taken as perfectly ordered, and any mixing of its elements on one kind of site, as in a solid solution, would usually lower the conductivity, and greatly if their masses differ widely.", "The conductivity is a mean over directions, for the perfect lattice as it is at 0 K, whether or not that survives to this temperature.", "The force constants were fitted to the forces in 20 randomly displaced supercells, with Born charges found by perturbation theory with PBEsol+U, on the crystal as relaxed in that, with a U of 3.5 eV on Ru.", "The strongest bonds set the cubic forces' share, which says little of a loosely held atom.", "The carriers' medians are weighted by the heat that each mode carries, and that of the free path needn't be the product of the other two. These medians follow whichever modes still carry the heat, so more scattering can raise them.", "Branches are counted from the lowest at each wavevector.", "The phonons' mesh has 147 wavevectors, and a listed mode's share of the heat is that of all its equivalent wavevectors together. The modes nearest Γ also stand for the longer waves that the mesh misses, so their shares, and those of the lowest frequencies, depend on the mesh. The four-phonon rates are sampled at random, so the lifetime and share of a mode that is scattered mostly that way can be far off.", "Tunnelling between branches is in the conductivity, and is left out of the shares of the heat and of the medians.", "An element's sites are numbered in the order in which the structure lists them.", "The heat capacity and the diffusivity too are the vibrations' alone.", "Wavevectors q are in the reciprocal axes of the conventional cell.", "The remaining notes are on the crystal's structure and ground state.", "r²SCAN can choose the wrong magnetic order, or give one to a crystal that really has none."], "caution": "Some of these results are doubtful; see the notes after them.", "values": {"conductivity_W_per_m_K": 0.75, "conductivity_by_axis_W_per_m_K": {"a": 0.89, "b": 0.89, "c": 0.47}, "isotopically_pure_conductivity_W_per_m_K": 0.75, "conductivity_in_100_nm_grains_W_per_m_K": 0.7, "conductivity_by_axis_within_one_100_nm_grain_W_per_m_K": {"a": 0.83, "b": 0.83, "c": 0.44}, "frequency_below_which_heat_is_carried_in_100_nm_grains_cm-1": {"50%": 42, "90%": 484}, "percent_of_heat_by_the_lowest_three_branches_in_100_nm_grains": 32, "lattice_thermal_diffusivity_mm2_per_s": 0.4, "isochoric_heat_capacity_MJ_per_m3_K": 1.86, "heat_carriers": {"median_free_path_nm": 5.8, "median_speed_km_per_s": 2.0, "median_lifetime_ps": 3.2, "percent_of_heat_capacity_that_carries_half_the_heat": 0.91}, "frequency_below_which_heat_is_carried_cm-1": {"50%": 42, "90%": 474}, "percent_of_heat_by_frequency_cm-1": {"0 to 100": 75, "100 to 200": 9, "200 to 300": 2, "300 to 400": 3, "400 to 500": 3, "500 to 600": 2, "600 to 700": 4, "over 700": 2}, "percent_of_heat_by_branch": {"1": 12, "2": 14, "3": 8, "4": 5, "5": 15, "6": 10, "7 to 108": 36}, "modes_that_carry_the_most_heat": [{"branch": 5, "at": "q = (1/7, 0, 1/3)", "equivalent_wavevectors": 12, "frequency_cm-1": 40, "speed_km_per_s": 3.3, "lifetime_ps": 3.8, "percent_of_heat": 7.0}, {"branch": 2, "at": "q = (1/7, 0, 1/3)", "equivalent_wavevectors": 12, "frequency_cm-1": 24, "speed_km_per_s": 2.2, "lifetime_ps": 7.8, "percent_of_heat": 6.4}, {"branch": 6, "at": "q = (1/7, 0, 1/3)", "equivalent_wavevectors": 12, "frequency_cm-1": 43, "speed_km_per_s": 3.2, "lifetime_ps": 4.3, "percent_of_heat": 4.6}, {"branch": 2, "at": "q = (1/7, 0, 0)", "equivalent_wavevectors": 6, "frequency_cm-1": 22, "speed_km_per_s": 2.2, "lifetime_ps": 8.6, "percent_of_heat": 4.2}, {"branch": 5, "at": "q = (1/7, 0, 0)", "equivalent_wavevectors": 6, "frequency_cm-1": 38, "speed_km_per_s": 3.2, "lifetime_ps": 4.1, "percent_of_heat": 4.2}, {"branch": 1, "at": "q = (1/7, 0, 1/3)", "equivalent_wavevectors": 12, "frequency_cm-1": 21, "speed_km_per_s": 1.9, "lifetime_ps": 5.7, "percent_of_heat": 3.7}, {"branch": 1, "at": "q = (1/7, 0, 0)", "equivalent_wavevectors": 6, "frequency_cm-1": 17, "speed_km_per_s": 2.1, "lifetime_ps": 6.8, "percent_of_heat": 3.0}, {"branch": 6, "at": "q = (1/7, 0, 0)", "equivalent_wavevectors": 6, "frequency_cm-1": 42, "speed_km_per_s": 3.4, "lifetime_ps": 4.9, "percent_of_heat": 2.8}], "heat_capacity_weighted_anharmonic_linewidth_percent_of_frequency": 6.6, "that_linewidth_without_four_phonon_scattering_percent": 3.9, "cubic_forces_at_classical_thermal_displacements_percent_of_harmonic": 24, "four_phonon_percent_of_heat_carrying_phonons_scattering": 18, "tunnelling_percent_of_conductivity": 34}, "structure": {"cell": {"a": 5.847, "c": 25.781}, "sites": [["Ba", "2c", "1/3", "2/3", 0.25], ["Ba", "4f", "1/3", "2/3", 0.0873], ["Ba", "4f", "1/3", "2/3", 0.6735], ["Ru", "4e", 0, 0, 0.1955], ["O", "6h", 0.8493, 0.6986, 0.25], ["O", "12k", 0.1598, 0.3196, 0.1588], ["Br", "4f", "1/3", "2/3", 0.546]], "relaxed_in": "r²SCAN", "starting_structure": "a calculated one from the Materials Project"}, "ground_state": {"method": "r²SCAN", "program": "dft", "energy_above_hull_meV_per_atom": 0, "magnetic_order": "antiferromagnetic"}, "notes_on_the_results": {"notes": ["The forces are those of the antiferromagnetic state that was calculated, at 0 K. Its spins then have less symmetry than the crystal, so the fit averages the force constants over their domains, and misses the harmonic forces by 0.1%. Heat that the spins carry is left out, and so is their scattering of phonons. That scattering would lower the lattice's part, above all where the spins are disordered. In our test at 300 K, MnF₂, MnO and MnTe, and NiO and Fe₂O₃ with a U, came out at 0.7 to 1.4 times their measured conductivities, but Cr₂O₃ at 3.4 times.", "The conductivity would be 21% higher without four-phonon scattering, and 1% lower in the relaxation-time approximation.", "Our own correction for the longest sound waves, which phono3py's mesh samples poorly, gives 8% of the conductivity.", "The grains' walls are taken to scatter every phonon. The conductivity in grains includes 0.25 W/(m K) of tunnelling, which was calculated again with the walls' scattering added to the modes' widths. The values by axis within one grain include tunnelling.", "Tunnelling isn't calculated again for the mean values without four-phonon scattering and with one isotope of each element, but is held at 0.25 W/(m K).", "By the fitted force constants, the lowest optical mode at Γ is 15 cm⁻¹, moving the atoms mostly perpendicular to c, with 62% of its kinetic energy on Ba (26% on Ba3 and 22% on Ba2), 19% on Ru and 14% on O; and the lowest mode of the waves that double the cell, at A, is 10 cm⁻¹, moving the atoms mostly perpendicular to c, with 59% of its kinetic energy on Ba (24% on Ba3 and 23% on Ba2), 18% on Ru, 13% on O and 10% on Br. Under 40 cm⁻¹ the fit can be off by tens of cm⁻¹, and can hide a weak instability. A mode can be low because its atoms are heavy, so these shares needn't show which atom is held most loosely.", "At 600 K its phonons are strongly damped. Heat then also shifts their frequencies, which is left out, and can change the value by a third or more.", "In its harmonic spectrum, by frozen waves, a mode at Γ or on the zone's boundary is too soft, beside the calculation's noise, to be sure of its frequency or that it's real.", "The remaining notes are on the crystal's structure and ground state.", "Without a U, the gap in r²SCAN of a compound with moments on an open d shell can be several times too narrow.", "The ground state leaves out spin–orbit coupling, which is strong on Ru, and can change or remove the moments, and with them the order and any gap."]}, "run_times": {"this_property": ["Drawing of randomly displaced supercells: 5 s on 4 vCPUs (AMD EPYC).", "r²SCAN single point, 20 runs (spin-polarised): from 2.4 min (216 atoms, 3 k-points) to 6.5 min (360 atoms, 2 k-points) on 16 vCPUs (AMD EPYC), summing to 95 min.", "r²SCAN single point, 4 runs (360 atoms, 4 k-points, spin-polarised): 5.2 to 8.6 min each on 32 vCPUs (Intel Xeon), summing to 30 min.", "PBEsol+U single point, 2 runs (72 atoms, spin-polarised): 21 s (8 k-points) and 43 s (30 k-points) on 16 vCPUs (AMD EPYC).", "PBEsol+U relaxation (72 atoms, 8 k-points, spin-polarised, 7 steps): 40 s on 16 vCPUs (AMD EPYC).", "PBEsol+U single point with band energies, 3 runs (72 atoms, 30 k-points, spin-polarised): from 51 s (bands at 7 k-points) to 2.0 min (bands at 35 k-points) on 16 vCPUs (AMD EPYC), summing to 4.0 min.", "PBEsol+U DFPT permittivity and Born charges with their ground state (72 atoms, 12 k-points, further k-points of its own for the field's response, spin-polarised): 3.5 min on 16 vCPUs (AMD EPYC).", "phono3py and FourPhonon, phonon Boltzmann transport with three-phonon scattering and randomly sampled four-phonon processes, after a fit of force constants to given forces (36 atoms, 147 three-phonon q-points): 6.5 min on 16 vCPUs (AMD EPYC).", "Together these used 45 vCPU-hours."]}}